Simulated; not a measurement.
{"formula": "ScIrCl6", "space_group": "C2", "property": "refractive index and optical absorption", "method": {"name": "r²SCAN+rVV10 by independent particles, moved to HSE06's gap, without excitons, local fields, phonons or spin–orbit coupling", "program": "dft", "known_error": "In our tests on 54 crystals with direct gaps over 1.2 eV, it missed the refractive index measured below the gap by 3% on average, while Abbe numbers were about a quarter too high, and absorption near the edge was often only half the measured."}, "notes": ["Local fields would lower the index and the absorption most for light polarised perpendicular to its layers. In our tests on four layered semiconductors, that index less the one within the layers was 0.2 to 0.6 too high, so a large birefringence may be half the real one, and a small one many times too small or of the wrong sign. If p, d or f levels of Ir form a band edge, spin–orbit coupling mixes them, which can brighten a weak or forbidden transition, though not one that parity forbids.", "If this gap lies between the filled and the empty d levels of Ir, excitations within that shell can absorb light far below it.", "The onsets share the error of HSE06's gap. We have no test on such crystals, and in our tests on nine compounds of Pd, Pt or Ir without moments, none an oxide, fluoride or chloride, HSE06 missed the measured gap by 0.3 eV on average, either way.", "Coordinates of k are in the reciprocal axes of the conventional cell.", "The remaining notes are on the crystal's structure and ground state.", "In our tests on compounds of Rh, Ir, Pd, Pt or Au with oxygen or a halogen, the gap in r²SCAN+rVV10 was typically 30 to 50% narrower than HSE06's, which may itself be too wide.", "With spin–orbit coupling a gap in r²SCAN+rVV10 is usually too narrow, so it needn't be nearer the real one than the gap without."], "caution": "Some of these results are doubtful; see the notes after them.", "structure": {"cell": {"a": 6.063, "b": 10.476, "c": 6.187, "beta": 108.59}, "sites": [["Sc", "2a", 0, 0, 0], ["Ir", "2a", 0, 0.3328, 0], ["Cl", "4c", 0.2311, 0.1746, 0.2396], ["Cl", "4c", 0.2387, 0.3346, 0.7642], ["Cl", "4c", 0.237, 0.4896, 0.2375]], "relaxed_in": "r²SCAN+rVV10", "starting_structure": "a calculated one from the Open Quantum Materials Database"}, "values": {"refractive_index_at_long_wavelengths": 2.02, "electronic_permittivity": 4.1, "refractive_index_at_589_nm": 2.09, "refractive_index_at_589_nm_by_polarisation": {"perpendicular to the ab plane": 2.02, "along a": 2.12, "along b": 2.12}, "birefringence_at_long_wavelengths": 0.08, "birefringence_at_589_nm": 0.098, "abbe_number": 21, "onset_of_direct_absorption_at_1_per_μm_eV": 3.75, "onset_above_band_gap_eV": 0.14, "onset_of_direct_absorption_at_10_per_μm_eV": 3.88, "direct_absorption_at_589_nm_per_μm": 0, "efficiency_of_an_ideal_solar_cell_0.5_μm_thick_by_direct_absorption_percent": 0.4}, "ground_state": {"method": "r²SCAN+rVV10", "program": "dft", "energy_above_hull_meV_per_atom": 18, "magnetic_order": "none"}, "notes_on_the_results": {"notes": ["Every transition is moved up by 1.21 eV, which makes the least direct gap 3.66 eV, as in HSE06. The band gap in HSE06 is 3.61 eV, and without phonons nothing is absorbed between the two.", "The transition across r²SCAN+rVV10's least direct gap, at the zone-boundary point k = (0.5, 0.5, 0), is forbidden or nearly so: its Kane energy 2|p|²/m is under 0.01 eV. The first transition at that point whose mean Kane energy is 1 eV or more lies 2.20 eV higher.", "The polarisations' onsets lie close together: their spread, from where one reaches 1 per μm to where all do, is 0.07 eV.", "Up to 11 eV, the mean ε₂, smoothed by 0.1 eV, has peaks of 1.8 at 4.0 eV, 1.7 at 4.5 eV, 6.0 at 6.2 eV and 7.5 at 7.6 eV.", "Spin–orbit coupling, which is left out, narrows the least direct gap by 0.10 eV, and may move the onsets by as much."]}, "run_times": {"this_property": ["HSE06 single point with band energies (8 atoms, 63 k-points, bands at 9 k-points): 16 s on 16 vCPUs (AMD EPYC).", "r²SCAN+rVV10 single point with independent-particle optics (8 atoms, 100 k-points, 81 bands, k·p interpolation between the k-points): 50 s on 4 vCPUs (Intel Xeon).", "r²SCAN+rVV10 single point with independent-particle optics (8 atoms, 100 k-points, 1 k-point for the optics, 25 empty bands): 30 s on 4 vCPUs (Intel Xeon).", "Together these used 9.6 vCPU-minutes."]}}